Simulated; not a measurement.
{"molecule": "InCl2(OCH2CF3)", "what": "The cross section and rate for the ionisation of dichloro(2,2,2-trifluoroethoxo)indium by electrons, with its polarisability, in the gas", "formula": "C2H2Cl2F3InO", "ligands": {"OCH2CF3": "2,2,2-trifluoroethoxo"}, "about": "Each species is calculated as one molecule in vacuum, in its lowest form found. Molecules are chosen to fill series, and some have never been made.", "series": ["The ions of MCl2(OCH2CF3), in the gas", "The ions of InCl2X, in the gas"], "method": {"structure": "The lowest form found of the neutral, a singlet, from starts that the learned potential OrbMol-v2 proposed. It was relaxed in ωB97X-D3(BJ), in PySCF.", "cross_section": "The binary-encounter-Bethe (BEB) model of Kim and Rudd (Phys. Rev. A 50, 3954), a formula with no fitted constant, on the binding and kinetic energies of Hartree–Fock orbitals from PySCF 2.15.1. Those are in def2-TZVP. The level with the largest share (58%) of the orbital that ωB97X-D3(BJ)'s ion lacks is moved to ωB97M-V's vertical ionisation energy, as is any that lies above that, and the others keep Hartree–Fock's energies, which are often too deep. The rates depend strongly on those levels, so they're rougher than the peak. It's the total over all the ions that a collision gives, but leaves out excitation followed by autoionisation. Orbitals of like energies are listed together. Atoms beyond Ne have that basis uncontracted, and SBKJC core potentials, after Huo and Kim (Chem. Phys. Lett. 319, 576). Ionisation from those cores is left out.", "on_G₀W₀'s_levels": "The same sum, on ωB97X-D3(BJ)'s orbitals in that basis, with their binding energies from PySCF's G₀W₀ (density-fitted, by analytic continuation), and with no level moved. Each estimates a band of the photoelectron spectrum, without spin–orbit coupling, though beyond about 20 eV a real band often breaks up into satellites. Levels that DFT puts deeper than 40 eV only keep DFT's energies, and are marked so. A level's make-up is Löwdin's, in the free atoms' orbitals.", "dipole_and_polarisability": "ωB97M-V without its VV10 term, in PySCF, with all electrons in x2c-TZVPPall and diffuse functions. The polarisability is the electronic part alone, from the dipole in small static fields."}, "checks_against_measurements": ["On 13 measured peak cross sections of main-group molecules (etchants, CO2 and halides of Si, Ga, Ge and Sn), BEB on Hartree–Fock's levels is off by a mean of 1.54 Å² (20.6%), and it misses the limits that were set beforehand (20% in values, 50% in their differences, and 85% of those with the right sign). Its mean signed error is -9.8%, and its largest is 3.71 Å². Its differences between related molecules are 38% off, and 10 of the 11 that are clearly not zero have the right sign. On those 13, BEB on G₀W₀'s levels is off by 22.7%, and misses the limits too. On 7 more (alcohols, oxides of nitrogen and C2H2), which are too few to judge, the two are off by 12.5% and 20.6%, or 16.1% and 19.5% with a rough value for SiMe4.", "The rates, and the cross sections away from the peak, aren't checked.", "On 240 measured photoelectron bands up to 20 eV, of 50 small closed-shell molecules with no metal (matched in order), G₀W₀ is off by a mean of 0.24 eV (1.6%) and at most 1.0 eV, which passes the limit of 3% that was set beforehand. On 58 measured first bands of closed shells, many with heavy atoms, G₀W₀ is off by a mean of 0.15 eV (1.3%) and at most 0.5 eV, which passes the limit of 3% that was set beforehand. Radicals' aren't checked.", "On 16 measured polarisabilities (of hydrides, halides, three metallocenes and OsO4), ωB97M-V is off by a mean of 0.31 Å³ (3.6%), which passes the limit of 6% that was set beforehand, as do its trends. It had no case like this one, so this counts as unchecked."], "vertical_ionisation_energy_eV": {"ωB97M-V": 10.86, "PBE0-D3(BJ)": 10.63, "r²SCAN-D4": 10.34, "B2GP-PLYP-D3(BJ)": 10.97}, "Hartree–Fock_orbitals_[binding_eV,kinetic_eV,electrons]": [[12.6, 28.3, 2], [12.6, 39.4, 2], [12.7, 25.1, 2], [12.9, 43.5, 2, "moved to the ionisation energy"], [13.1, 28.1, 2], [13.4, 42.4, 2], [13.8, 29.0, 2], [15.2, 30.6, 2], [17.0, 61.4, 2], [17.2, 51.9, 2], [18.0, 52.3, 2], [18.5, 93.0, 2], [19.1, 86.2, 4], [20.3, 81.8, 4], [22.0, 61.6, 2], [23.2, 74.3, 4], [25.4, 66.6, 2], [28.5, 67.7, 2], [28.6, 59.0, 4], [30.0, 118.6, 6], [30.9, 79.2, 4], [37.1, 68.8, 2], [45.3, 105.2, 4], [47.8, 91.4, 2], [99.4, 89.6, 6], [146.6, 59.6, 2], [311.0, 436.2, 4], [559.7, 794.5, 2], [717.5, 1013.3, 6]], "BEB_cross_section_Å²": {"12 eV": 0.102, "15 eV": 1.22, "20 eV": 4.04, "30 eV": 8.94, "50 eV": 14.1, "70 eV": 16.0, "100 eV": 16.4, "200 eV": 14.1, "500 eV": 8.94, "1000 eV": 5.6}, "its_peak": {"eV": 93, "Å²": 16.4}, "BEB_rate_coefficient_for_Maxwellian_electrons_m³_per_s": {"kT = 2 eV": {"value": 1.6e-16, "with_the_methods'_highest_and_lowest_ionisation_energies": [1.6e-16, 1.9e-16]}, "kT = 3 eV": {"value": 1.8e-15, "with_the_methods'_highest_and_lowest_ionisation_energies": [1.7e-15, 1.9e-15]}, "kT = 5 eV": {"value": 1.4e-14, "with_the_methods'_highest_and_lowest_ionisation_energies": [1.4e-14, 1.5e-14]}, "kT = 10 eV": {"value": 8.9e-14, "with_the_methods'_highest_and_lowest_ionisation_energies": [8.8e-14, 9e-14]}}, "on_G₀W₀'s_levels": {"G₀W₀_levels_[binding_eV,kinetic_eV,electrons,make-up]": [[11.2, 58.5, 2, "70% O 2p"], [11.5, 52.0, 2, "48% O 2p, 34% Cl 3p"], [12.0, 24.9, 4, "98% Cl 3p"], [12.3, 26.7, 2, "83% Cl 3p"], [12.4, 30.9, 2, "72% Cl 3p"], [13.0, 27.5, 2, "85% Cl 3p"], [14.4, 39.8, 2, "50% Cl 3p"], [15.3, 69.8, 2, "52% F 2p, 22% C 2p"], [16.0, 71.9, 2, "60% F 2p"], [16.0, 95.2, 2, "98% F 2p"], [16.1, 62.3, 2, "41% F 2p"], [16.7, 83.2, 2, "76% F 2p"], [17.1, 70.3, 2, "64% F 2p"], [17.7, 82.8, 2, "94% F 2p"], [17.8, 61.9, 2, "58% F 2p"], [19.6, 55.9, 2, "39% F 2p, 24% C 2p"], [21.0, 75.3, 4, "71% F 2p"], [22.8, 69.5, 2, "44% F 2p"], [24.4, 70.8, 2, "48% In 4d, 45% Cl 3s"], [24.9, 74.7, 4, "32% In 4d, 21% Cl 3s"], [26.2, 120.1, 4, "98% In 4d"], [26.3, 106.5, 2, "80% In 4d"], [26.5, 62.7, 4, "50% In 4d, 44% Cl 3s"], [31.4, 69.0, 2, "59% O 2s"], [39.0, 105.6, 4, "82% F 2s"], [40.3, 89.7, 2, "68% F 2s, 20% C 2s", "DFT's"], [86.9, 89.8, 6, "100% In 4p", "DFT's"], [130.0, 60.4, 2, "99% In 4s", "DFT's"], [284.6, 435.7, 4, "100% C 1s", "DFT's"], [523.3, 793.9, 2, "100% O 1s", "DFT's"], [675.6, 1012.8, 6, "100% F 1s", "DFT's"]], "BEB_cross_section_Å²": {"12 eV": 0.0935, "15 eV": 1.74, "20 eV": 5.2, "30 eV": 10.9, "50 eV": 16.6, "70 eV": 18.5, "100 eV": 18.8, "200 eV": 16.0, "500 eV": 10.1, "1000 eV": 6.29}, "its_peak": {"eV": 90, "Å²": 18.8}, "BEB_rate_coefficient_for_Maxwellian_electrons_m³_per_s": {"kT = 2 eV": 2.3e-16, "kT = 3 eV": 2.4e-15, "kT = 5 eV": 1.8e-14, "kT = 10 eV": 1.1e-13}, "agreement": "Its first level, at 11.24 eV, is 4% above ωB97M-V's vertical ionisation energy. Its peak is 15% above that on Hartree–Fock's levels, and its rate at kT = 3 eV is 34% above theirs."}, "in_ωB97M-V": {"dipole_moment_D": 1.76, "mean_polarisability_Å³": 13.5}, "atoms_in_ωB97X-D3(BJ)_Å": "In 0.000 0.000 0.000; Cl -0.900 -1.415 -1.545; Cl 1.683 -0.622 1.429; F 1.775 3.903 -0.625; C 0.794 3.015 -0.775; F 1.400 1.810 -1.108; F 0.066 3.358 -1.835; C -0.027 2.829 0.493; O -0.887 1.742 0.367; H 0.689 2.731 1.321; H -0.604 3.749 0.640", "run_times": ["ωB97X-D3(BJ) relaxations of a neutral species, with its vibrations, and its single points in four functionals and with spin–orbit coupling, and its ions at that structure, its Hartree–Fock orbitals and its dipole in small fields, in PySCF (11 atoms): 1,569 s on 8 vCPUs (AMD EPYC).", "ωB97X-D3(BJ) single points of a neutral and its cation, with the neutral's Hartree–Fock orbitals and G0W0 levels, in PySCF (11 atoms): 320 s on 8 vCPUs (AMD EPYC)."]}